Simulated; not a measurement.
{"material": "amorphous Si₇₁H₁₉O₁₀ at 2.207 g/cm³", "family": "covalent amorphous films", "design": {"base": "Si", "second": "H", "second_percent": 19, "third": "O", "third_percent": 10, "fourth": null, "fourth_percent": 0, "packing": 97}, "nominal_atomic_percent": {"H": 19.0, "O": 10.0, "Si": 71.0}, "method": "Learned potentials (NEPs) cooled 6 melts of about 116 atoms (starting temperature 2500 to 3100 K) at 5.4 to 110 K/ps, at the design's density. Of several coolings of each, the amorphous one of lowest energy was annealed by the learned potential PET-MAD. The amorphous ones were 6 from NEP89. r²SCAN+rVV10 then relaxed each glass's atoms at 0 K. Springs hindered gas molecules from forming while it was hot, and where there is Si they also hinder any O from bonding to C or H. The density is an input. So fast a quench leaves far more dangling bonds than a real film has, and the composition may really crystallise or unmix. VASP then calculated the cells in r²SCAN+rVV10 at one k-point, without spin. A learned potential proposes how the ions follow a strain or a field, and directions in which it slides are pinned. That can leave one cell's modulus a fifth too high. The moduli are Voigt's averages, an upper bound. Neighbours are counted within 0.4 Å of the sum of their covalent radii but not across four-membered rings, and their means are over the atoms other than hydrogen. The mean bond length averages each kind of bond's median, and leaves out bonds to hydrogen. The formation energy is from the elements' crystals and molecules, with no correction. The electrons' responses are plain r²SCAN's. The spectrum is of independent electrons on a finer mesh, with the empty bands raised by HSE06's shift. The index is at 633 nm, from ε∞ in a finite field, with that spectrum's dispersion.", "check_against_measurements": {"summary": "Against measurements on deposited films, at their measured densities, this method's mean error, and its root-mean-square error in a change, were: Young's modulus 15% high and 31% (9 cases, and 4 with no value); index 31% high and 76% (10 cases, and 7 with no value); dielectric constant κ 4% low and 23% (13 cases, and 1 with no value). Over amorphous materials of all sorts, they were 1% high and 2% for 50 bond lengths, and 1% high and 13% for 53 coordination numbers. The index did no better than predicting no change. No formation energy or thermal conductivity was compared.", "properties": {"Young's modulus": {"bar": "missed, with an error in a change of 31%, against a bar of 22% and 143% for predicting no change", "least_change_taken_as_resolved": "37%"}, "dielectric constant κ": {"bar": "missed, with an error in a change of 23%, against a bar of 15% and 40% for predicting no change", "least_change_taken_as_resolved": "27%"}, "mean bond length": {"bar": "missed, with an error in a change of 2.7% among films, against a bar of 2% and 22% for predicting no change", "least_change_taken_as_resolved": "4%"}, "mean coordination number": {"bar": "missed, with an error in a change of 13% (15% among films), against a bar of 10% and 69% for predicting no change", "least_change_taken_as_resolved": "17%"}}, "failed": {"refractive index": "an error in a change of 76%, against a bar of 3.5% and 18% for predicting no change"}}, "density_g_per_cm3": {"mean": 2.207, "standard_error": 0.0, "cells": 6}, "youngs_modulus_gpa": {"mean": 93.248, "standard_error": 1.389, "cells": 6}, "refractive_index": {"mean": 3.55, "standard_error": 0.033, "cells": 2}, "static_dielectric_constant": {"mean": 12.045, "standard_error": 0.538, "cells": 2}, "mean_coordination": {"mean": 3.752, "standard_error": 0.009, "cells": 6}, "mean_bond_length_angstrom": {"mean": 2.248, "standard_error": 0.003, "cells": 6}, "formation_energy_ev_per_atom": {"mean": -0.213, "standard_error": 0.005, "cells": 6}, "pressure_gpa": {"mean": 1.642, "standard_error": 0.13, "cells": 6}, "neighbours": {"H": {"Si": {"number": 1.008, "median_distance_angstrom": 1.488}}, "O": {"Si": {"number": 2.014, "median_distance_angstrom": 1.633}}, "Si": {"H": {"number": 0.27, "median_distance_angstrom": 1.488}, "O": {"number": 0.283, "median_distance_angstrom": 1.633}, "Si": {"number": 3.443, "median_distance_angstrom": 2.349}}}, "notes_on_the_results": {"remarks": ["Cell 2 gave no response to a field. Its ε∞ was very uneven or far too large, as a level in the gap can make it, and is left out.", "Cell 3 gave no response to a field. Its ε∞ was very uneven or far too large, as a level in the gap can make it, and is left out.", "HSE06's highest filled and lowest empty levels at Γ, which may be a defect's, lie 0.69, 0.32, 0.72, 1.34 eV apart in the cells. It puts the six levels on each side of the gap 0.39 eV further apart, on average, than r²SCAN does.", "The cells' own indices are 3.520, 3.586.", "These cells' mean spectrum absorbs at the index's wavelength (α is about 100,000 cm⁻¹), so that figure is the real part."]}, "run_times": ["melt and quenches on learned NEPs in LAMMPS, and an anneal on PET-MAD-S 1.6, 6 runs (114 to 117 atoms): 5,055 to 6,121 s each on 4 vCPUs (AMD EPYC).", "r²SCAN+rVV10 relaxation in VASP, 6 runs (114 to 117 atoms): 396 to 1,560 s each on 16 vCPUs (AMD EPYC, Intel Xeon).", "r²SCAN response to a field in VASP, 4 runs (114 to 117 atoms): 1,115 to 2,680 s each on 16 vCPUs (AMD EPYC, Intel Xeon).", "r²SCAN+rVV10 force constants in VASP, 4 runs (114 to 117 atoms): 701 to 1,485 s each on 16 vCPUs (AMD EPYC).", "r²SCAN+rVV10 elastic constants in VASP, 6 runs (114 to 117 atoms): 1,158 to 1,615 s each on 16 vCPUs (AMD EPYC).", "HSE06 levels in VASP, 4 runs (114 to 117 atoms): 97 to 164 s each on 16 vCPUs (AMD EPYC).", "r²SCAN optical spectrum in VASP, 4 runs (114 to 117 atoms): 625 to 1,355 s each on 16 vCPUs (AMD EPYC, Intel Xeon).", "r²SCAN response to a field in VASP (again, by damped steps, as the Born charges had missed their sum rule) (114 atoms): 14,431 s on 16 vCPUs (AMD EPYC)."]}